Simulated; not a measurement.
{"material": "Pd2Be", "space_group": "I4/mmm (139)", "method": "Plane-wave PAW DFT in our DFT code, on a perfect, fully ordered crystal, which may really be disordered, or stable only at another pressure or temperature. The main method, r²SCAN, relaxed it at 0 K within its space group, and searched its primitive cell for a lower electronic or magnetic state. Its Fermi surface is in r²SCAN, PBEsol, LAK (the meta-GGA of Lebeda, Aschebrock and Kümmel), HSE06 and r²SCAN with spin–orbit coupling, all from that structure and any moments, with no further search. Spin–orbit coupling is left out unless it's named. The interpolated bands were cut into sheets at a row of energies, for a thermal mean at 295 K, and Chambers's formula was summed over the electrons' semiclassical orbits on them, without magnetic breakdown. Except in any section on phonons, the scattering isn't calculated. Every state is assumed to have either the same mean free path λ or the same relaxation time, whose size then cancels from the weak-field Hall coefficient.", "definitions": "The Hall tensor R is that of E = (R B) × J, and is negative for electrons. Its mean is a third of its trace. The Hall density is 1/|eR|, from that mean, and counts the carriers only for a single round pocket. ρλ is the resistivity times an equal path, and its mean is that of the mean conductivity. The Hall mobility is the size of the mean R over the mean resistivity, so in an anisotropic metal it mixes directions. It's left out where the anisotropy is extreme, or puts it above the mobility for every choice of axes. The ballistic conductance is per area of the named plane. x lies along a, y in the plane of a and b, and z at right angles to both.", "tests": "Our tests, as shares of a Hall tensor's largest component (or of 0.5e-10 m³/C, if that is more), for assumed scattering: in the main method, finer meshes and sheets moved about 4,000 metals' tensors at 0 K by a median 0.3%, about one in 100 by over 10%, and the worst by 56%. Our own sum over the triangles stands in for the orbits where the usual sheets failed, where ρλ differs over tenfold between directions, or where the tensors at 0 and 295 K lie very far apart. In PBEsol, VASP with BoltzTraP2 repeated 131 cells of up to 8 atoms within a median 2.5% for equal paths and 5% for equal times, though a tenth were over about 20% off, and the worst 73%. The finer settings moved the mean transverse magnetoresistance at 100 T nm by a median 0.3% of itself and up to 20%, where it's over 0.001%. HSE06's k-mesh is twice as coarse as the others', and neither it nor the phonons' meshes were tested.", "lab_check": "Our Hall coefficients missed their lab check, which was fixed beforehand for equal paths. In 15 nonmagnetic compounds at room temperature, two of them silicides and none an aluminide, the main method's differed from the measured ones by a median 59%, with one sign wrong, and 5 of 14 elements' signs were wrong too. For equal times the compounds' differed by 57%, with no sign wrong. With the phonons' own scattering they differed by 39%, with no sign wrong, in the 14 that gave a value. Most of the measurements are of films or were read off figures, and three doubtful ones were left out. Other studies of three of our worst misses, which we looked for only afterwards, differ from those used by up to tenfold and lie nearer to ours, so these figures may overstate our errors up to twofold.", "series": ["The Be–Pd system: Hall coefficients", "Crystals in I4/mmm with 2 Pd and 1 X in the primitive cell: Hall coefficients"], "doubts": ["Some of these results are doubtful; see the notes after them."], "with_the_phonons'_scattering": {"method": "The linearised Boltzmann equation was solved at 295 K, at each functional's own 0 K lattice and without spin–orbit coupling, with harmonic phonons and their couplings from density-functional perturbation theory. It leaves out thermal expansion, anharmonicity, defects and all other scattering. The mean free path is ρλ over the resistivity, averaged over three axes.", "by_method": {"r²SCAN": {"Hall_coefficient_1e-10_m3_C": {"field along a": -0.792, "field along c": 0.121, "mean": -0.488}, "resistivity_uohm_cm": {"along a": 2.92, "along c": 4.77, "mean": 3.36}, "mean_free_path_nm": 26.8, "Hall_mobility_cm2_V_s": 15.0, "cell_lengths_A": [2.754, 2.754, 9.793]}, "PBEsol": {"Hall_coefficient_1e-10_m3_C": {"field along a": -0.809, "field along c": 0.233, "mean": -0.462}, "resistivity_uohm_cm": {"along a": 2.99, "along c": 5.24, "mean": 3.49}, "mean_free_path_nm": 24.4, "Hall_mobility_cm2_V_s": 13.0, "cell_lengths_A": [2.738, 2.738, 9.707]}, "RPBE": {"Hall_coefficient_1e-10_m3_C": {"field along a": -0.79, "field along c": 0.096, "mean": -0.495}, "resistivity_uohm_cm": {"along a": 3.28, "along c": 5.37, "mean": 3.77}, "mean_free_path_nm": 24.6, "Hall_mobility_cm2_V_s": 13.0, "cell_lengths_A": [2.797, 2.797, 9.943]}}, "the_resistivity's_lab_check": "This method missed its lab check. At room temperature the main method differed from the measured phonon-limited resistivities of 10 compounds by a factor of 1.6 on average (7 too low). Studies of one compound can differ by 70%. It differed from 16 less certain values, most of which include defects' resistance, by a factor of 1.9 on average (15 too low)."}, "Hall_coefficient_at_295_K_for_assumed_scattering_1e-10_m3_C": {"r²SCAN": {"equal_mean_free_paths": {"field along a": -0.794, "field along c": 0.785, "mean": -0.267}, "equal_relaxation_times": {"field along a": -0.724, "field along c": -0.145, "mean": -0.531}}, "PBEsol": {"equal_mean_free_paths": {"field along a": -0.78, "field along c": 1.5, "mean": -0.021}, "equal_relaxation_times": {"field along a": -0.676, "field along c": 0.048, "mean": -0.435}}, "LAK": {"equal_mean_free_paths": {"field along a": -0.816, "field along c": 0.298, "mean": -0.445}, "equal_relaxation_times": {"field along a": -0.782, "field along c": -0.258, "mean": -0.608}}, "HSE06": {"equal_mean_free_paths": {"field along a": -0.739, "field along c": 0.237, "mean": -0.413}, "equal_relaxation_times": {"field along a": -0.764, "field along c": -0.292, "mean": -0.607}}, "r²SCAN with spin–orbit coupling": {"equal_mean_free_paths": {"field along a": -0.808, "field along c": 0.731, "mean": -0.295}, "equal_relaxation_times": {"field along a": -0.723, "field along c": -0.099, "mean": -0.515}}}, "its_mean_for_equal_paths": {"sign": "It's within 0.05e-10 m³/C of zero in at least one method, so its sign is unsure.", "range_across_methods_1e-10_m3_C": 0.424, "as_percent_of_their_mean_size": 150.0}, "from_that_mean": {"r²SCAN": {"sign": "as of electrons", "Hall_density_1e22_per_cm3": 23.3, "Hall_density_per_atom": 2.89, "Hall_mobility_for_each_nm_of_path_cm2_V_s": 0.295}, "LAK": {"sign": "as of electrons", "Hall_density_1e22_per_cm3": 14.0, "Hall_density_per_atom": 1.74, "Hall_mobility_for_each_nm_of_path_cm2_V_s": 0.483}, "HSE06": {"sign": "as of electrons", "Hall_density_1e22_per_cm3": 15.1, "Hall_density_per_atom": 1.87, "Hall_mobility_for_each_nm_of_path_cm2_V_s": 0.449}, "r²SCAN with spin–orbit coupling": {"sign": "as of electrons", "Hall_density_1e22_per_cm3": 21.1, "Hall_density_per_atom": 2.62, "Hall_mobility_for_each_nm_of_path_cm2_V_s": 0.323}}, "by_band_in_r²SCAN_for_equal_paths": {"about": "The bands near the Fermi level, upwards in energy, but for those with next to no part. Two that a screw axis sticks together on a face of the zone count as one.", "bands": [{"percent_of_the_conductivity": 0.3, "part_of_the_mean_Hall_coefficient_1e-10_m3_C": 0.045}, {"percent_of_the_conductivity": 1.1, "part_of_the_mean_Hall_coefficient_1e-10_m3_C": 0.123}, {"percent_of_the_conductivity": 49.9, "part_of_the_mean_Hall_coefficient_1e-10_m3_C": 0.343}, {"percent_of_the_conductivity": 48.6, "part_of_the_mean_Hall_coefficient_1e-10_m3_C": -0.778}]}, "magnetoresistance": {"about": "The rise of the resistivity in a field, in % and to no finer than 0.001, for equal paths. It depends only on the field times the path. A mean is over fields and currents along x, y and z. These values have no lab check.", "transverse_mean": {"r²SCAN": {"100 T nm": 0.35, "1000 T nm": 14.0}, "PBEsol": {"100 T nm": 0.42, "1000 T nm": 15.0}, "LAK": {"100 T nm": 0.29, "1000 T nm": 13.0}, "HSE06": {"100 T nm": 0.3, "1000 T nm": 13.0}, "r²SCAN with spin–orbit coupling": {"100 T nm": 0.31, "1000 T nm": 13.0}}, "longitudinal_mean": {"r²SCAN": {"100 T nm": 0.12, "1000 T nm": 3.8}, "PBEsol": {"100 T nm": 0.12, "1000 T nm": 3.9}, "LAK": {"100 T nm": 0.12, "1000 T nm": 3.8}, "HSE06": {"100 T nm": 0.12, "1000 T nm": 3.9}, "r²SCAN with spin–orbit coupling": {"100 T nm": 0.091, "1000 T nm": 3.6}}, "in_r²SCAN_at_100_T_nm": {"field along x": {"current along x": 0.087, "current along y": 0.16, "current along z": 0.43}, "field along y": {"current along x": 0.16, "current along y": 0.087, "current along z": 0.43}, "field along z": {"current along x": 0.46, "current along y": 0.46, "current along z": 0.18}}}, "Fermi_surface": {"r²SCAN": {"rho_lambda_1e-16_ohm_m2": {"along a": 8.67, "along c": 10.0, "mean": 9.08}, "mean_speed_1e5_m_s": 9.48, "ballistic_conductance_1e15_S_m2": {"(001)": 0.756, "(100)": 0.853, "(110)": 0.849, "(101)": 0.83, "(111)": 0.852}}, "PBEsol": {"rho_lambda_1e-16_ohm_m2": {"along a": 8.23, "along c": 10.2, "mean": 8.78}, "mean_speed_1e5_m_s": 8.67, "ballistic_conductance_1e15_S_m2": {"(001)": 0.754, "(100)": 0.89, "(110)": 0.892, "(101)": 0.864, "(111)": 0.893}}, "LAK": {"rho_lambda_1e-16_ohm_m2": {"along a": 8.84, "along c": 10.0, "mean": 9.2}, "mean_speed_1e5_m_s": 9.76, "ballistic_conductance_1e15_S_m2": {"(001)": 0.754, "(100)": 0.842, "(110)": 0.832, "(101)": 0.82, "(111)": 0.836}}, "HSE06": {"rho_lambda_1e-16_ohm_m2": {"along a": 8.96, "along c": 9.76, "mean": 9.21}, "mean_speed_1e5_m_s": 11.5, "ballistic_conductance_1e15_S_m2": {"(001)": 0.765, "(100)": 0.839, "(110)": 0.82, "(101)": 0.817, "(111)": 0.827}}, "r²SCAN with spin–orbit coupling": {"rho_lambda_1e-16_ohm_m2": {"along a": 8.73, "along c": 10.1, "mean": 9.14}, "mean_speed_1e5_m_s": 9.38, "ballistic_conductance_1e15_S_m2": {"(001)": 0.752, "(100)": 0.85, "(110)": 0.842, "(101)": 0.826, "(111)": 0.845}}}, "at_0_K": {"Hall_coefficient_1e-10_m3_C": {"r²SCAN": {"equal_mean_free_paths": {"field along a": -0.812, "field along c": 0.295, "mean": -0.443}, "equal_relaxation_times": {"field along a": -0.728, "field along c": -0.157, "mean": -0.537}}}, "largest_change_of_a_component_with_finer_meshes_and_sheets_in_r²SCAN": {"equal_mean_free_paths": {"1e-10_m3_C": 0.001, "percent_of_the_largest_component": 0.1}, "equal_relaxation_times": {"1e-10_m3_C": 0.001, "percent_of_the_largest_component": 0.1}}}, "copper_calculated_likewise": {"Hall_coefficient_at_295_K_1e-10_m3_C": {"with_the_phonons'_scattering": {"r²SCAN": -0.399, "PBEsol": -0.389, "RPBE": -0.477}, "equal_mean_free_paths": {"r²SCAN": -0.357, "PBEsol": -0.358, "LAK": -0.35, "HSE06": -0.375}, "equal_relaxation_times": {"r²SCAN": -0.452, "PBEsol": -0.453, "LAK": -0.444, "HSE06": -0.472}}, "transverse_magnetoresistance_at_100_T_nm_percent": {"r²SCAN": 0.027, "PBEsol": 0.027, "LAK": 0.027, "HSE06": 0.028}}, "structure_in_r²SCAN": {"conventional_cell": {"lengths_A": [2.7541, 2.7541, 9.7928], "angles_deg": [90.0, 90.0, 90.0]}, "primitive_vectors_A": [[-1.377, 1.377, 4.8964], [1.377, -1.377, 4.8964], [1.377, 1.377, -4.8964]], "fractional_sites": [["Pd", 0.3563, 0.3563, 0.0], ["Pd", 0.6437, 0.6437, 0.0], ["Be", 0.0, 0.0, 0.0]]}, "notes_on_the_results": {"doubts": ["For a field along at least one axis, the Hall coefficient's sign depends on the scattering.", "In r²SCAN its bands' parts of the mean Hall coefficient for equal paths nearly cancel, so unequal scattering could change even its sign."]}, "run_times": ["r²SCAN relaxation of the crystal, with a search for lower electronic states, in our DFT code (3 atoms): 182 s on 32 vCPUs (AMD EPYC).", "r²SCAN Fermi sheets at 295 K, with their orbits in a magnetic field, in our DFT code (3 atoms): 276 s on 16 vCPUs (Intel Xeon).", "r²SCAN Fermi sheets at 0 K, with their orbits in a magnetic field, in our DFT code, 2 runs (3 atoms): 53 to 135 s each on 16 vCPUs (Intel Xeon).", "PBEsol Fermi sheets at 295 K, with their orbits in a magnetic field, in our DFT code (3 atoms): 199 s on 16 vCPUs (Intel Xeon).", "LAK Fermi sheets at 295 K, with their orbits in a magnetic field, in our DFT code (3 atoms): 80 s on 16 vCPUs (AMD EPYC).", "HSE06 Fermi sheets at 295 K, with their orbits in a magnetic field, in our DFT code (3 atoms): 125 s on 16 vCPUs (AMD EPYC).", "r²SCAN with spin–orbit coupling Fermi sheets at 295 K, with their orbits in a magnetic field, in our DFT code (3 atoms): 127 s on 16 vCPUs (Intel Xeon).", "r²SCAN phonons and their Hall coefficient, in our DFT code (3 atoms): 2,431 s on 32 vCPUs (Intel Xeon).", "PBEsol relaxation of the crystal, with a search for lower electronic states, in our DFT code (3 atoms): 533 s on 32 vCPUs (Intel Xeon).", "PBEsol phonons and their Hall coefficient, in our DFT code (3 atoms): 793 s on 32 vCPUs (AMD EPYC).", "RPBE relaxation of the crystal, with a search for lower electronic states, in our DFT code (3 atoms): 104 s on 32 vCPUs (AMD EPYC).", "RPBE phonons and their Hall coefficient, in our DFT code (3 atoms): 602 s on 32 vCPUs (AMD EPYC)."]}